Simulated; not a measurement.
{"formula": "Sr3WN3", "space_group": "P6_3/m", "property": "orbital make-up of the electronic states", "method": {"name": "r²SCAN, with Löwdin's projections of the states", "program": "our DFT code", "known_error": "In our tests on 61 crystals, our DFT code and VASP agreed within 0.05 eV on a centre and 1 point on a share nine times in ten, but another choice of orbitals often changes a share by 10 to 60% of itself, and typically moves a centre by 0.1 eV, or by 0.3 for an early metal's d and 0.7 for a metal's p."}, "notes": ["Our DFT code projects the states on free atoms' orbitals, made orthogonal by Löwdin's method, and our own script averages over energy, so counts and shares are approximate.", "A shell's centre is the mean energy of the middle 80% of its filled states, over all its element's atoms, and its marks are the means around their 10% and 90% points. Its count includes its share of the bonds, so a formally empty shell has one too.", "What a shell has below the lowest energy that is counted, as in the 2s bands of N, O and F, is left out, so its count can be short.", "Energies are from the Fermi level, and states are counted down to −12 eV. A shell may have gaps between its marks, so its centre is a mean and needn't be a level. Weight in a distant band can pull a mark far out, and the centre too.", "Densities of states are of both spins, and are converged to about 5%, except beside narrow peaks and in dips. Those at the Fermi level are averaged over about 0.1 eV, so beside a steep edge they take in its tail.", "The rest of the states lies in shells that aren't named, such as most elements' outer s, or in no orbital, as between the atoms. Most metals' empty p shells aren't projected on, so their neighbours' counts and shares take in part of that weight.", "The empty d shell of Sr is projected on for the shares, and not for the counts.", "The d shell of Sr is wide enough to take in part of the neighbours' states, so its weight at the Fermi level can be too high.", "These states are calculated without spin–orbit coupling, which would split W 5d."], "caution": "The crystal's structure or ground state is in some doubt; see the notes after the results.", "values": {"filled_shells": {"W 5d": {"electrons_per_atom": 4.0, "centre_eV": -4.34, "lower_mark_eV": -5.6, "upper_mark_eV": -2.2}, "N 2p": {"electrons_per_atom": 4.4, "centre_eV": -4.07, "lower_mark_eV": -5.5, "upper_mark_eV": -2.9}}, "states_at_the_fermi_level_per_eV_per_atom": 0.12, "mean_states_per_eV_per_atom_in_ranges_from_the_fermi_level": {"−1.5 to 0 eV": 0.095, "−0.3 to 0 eV": 0.16, "0 to 0.3 eV": 0.11, "0 to 1.5 eV": 0.52}, "shares_at_the_fermi_level_percent": {"Sr 4d": 67, "N 2p": 7, "W 5d": 6, "the rest": 19}, "states_at_the_fermi_level_per_eV_per_atom_of_its_element": {"Sr 4d": 0.19, "W 5d": 0.053, "N 2p": 0.02}}, "structure": {"cell": {"a": 7.945, "c": 5.336}, "sites": [["Sr", "6h", 0.35, 0.0952, 0.25], ["W", "2c", "1/3", "2/3", 0.25], ["N", "6h", 0.1159, 0.6953, 0.25]], "relaxed_in": "r²SCAN", "starting_structure": "a calculated one from the Materials Project"}, "ground_state": {"method": "r²SCAN", "program": "our DFT code", "energy_above_hull_meV_per_atom": 39, "magnetic_order": "none"}, "notes_on_the_results": {"notes": ["Within 1.5 eV of the Fermi level the density of states, per eV and atom and averaged over about 0.1 eV, is highest (0.91) at +1.10 eV. It stays above half of that from +0.43 to +1.43 eV. Unaveraged, it is under 0.002, as in a gap or a very light band, from about −1.98 to −0.73 eV.", "The remaining notes are on the crystal's structure and ground state.", "The ground state's bands, in r²SCAN, touch or overlap only slightly, and that functional can close a real gap."]}, "run_times": {"this_property": ["Our DFT code, r²SCAN single point with density of states, 2 runs (14 atoms, 150 k-points, 1,200-point k-mesh for the density of states): 20 s each on 16 vCPUs (AMD EPYC).", "Of these, the runs added for the analysis of the shells (methods run: r²SCAN) used 5.3 vCPU-minutes.", "Of these, the runs added for the analysis of the Fermi level (methods run: r²SCAN) used 5.3 vCPU-minutes.", "A calculation may also rest on runs that weren't added for it."]}}